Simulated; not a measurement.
{"formula": "Ir2ZrGa", "space_group": "I4/mmm", "property": "plasma frequency and Fermi velocity", "method": {"name": "r²SCAN", "program": "The DFT code and BoltzTraP2 26.3.1", "known_error": "In our tests on 28 metals, its plasma frequencies missed the measured ones by 13% in the median and were mostly too high, most of all in the magnets Fe and FeSn, at 1.7 and 2.6 times the measured."}, "notes": ["BoltzTraP2 interpolated the bands from 301 irreducible k-points. The sums over the Fermi surface are at 300 K, without spin–orbit coupling. The plasma frequency is Drude's, unscreened. All electrons are taken to have one mean free path λ, which isn't calculated. Correlations that make electrons heavier are left out."], "caution": "Some of these results are doubtful; see the notes after them.", "values": {"plasma_frequency_eV": 5.46, "rms_fermi_velocity_1e5_m_per_s": 8.81, "resistivity_times_mean_free_path_1e-16_ohm_m2": 14.8, "lowest_plasma_frequency_eV": 2.43, "highest_plasma_frequency_eV": 8.82, "resistivity_times_mean_free_path_along_best_axis_1e-16_ohm_m2": 5.84, "resistivity_times_mean_free_path_along_worst_axis_1e-16_ohm_m2": 63.1}, "structure": {"cell": {"a": 4.2, "c": 7.165}, "sites": [["Ir", "4d", 0, 0.5, 0.25], ["Zr", "2a", 0, 0, 0], ["Ga", "2b", 0, 0, 0.5]], "relaxed_in": "r²SCAN", "starting_structure": "a calculated one from the Open Quantum Materials Database"}, "ground_state": {"method": "r²SCAN", "program": "dft", "energy_above_hull_meV_per_atom": 8, "magnetic_order": "none"}, "notes_on_the_results": {"notes": ["The plasma frequency is 2.43 eV in the ab plane and 8.82 along c, with a root mean square of 5.46. On their own k-mesh, these sums have 0.23 states per eV and atom at the Fermi level.", "The resistivity times λ is 63.1 × 10⁻¹⁶ Ω m² in the ab plane and 5.84 along c, with a harmonic mean of 14.8.", "Its free electrons move almost only along one direction. Such a metal often opens a gap by a Peierls distortion, which needs a larger cell or less symmetry than the relaxation allows."]}, "run_times": {"this_property": ["r²SCAN single point with band energies, 3 runs (4 atoms, 800 k-points): from 8 s (bands at 114 k-points) to 14 s (bands at 320 k-points) on 4 vCPUs (AMD EPYC), summing to 32 s.", "BoltzTraP2, band interpolation and Boltzmann transport, 2 runs (4 atoms, 3 bands): 6 s (301 irreducible k-points) and 8 s (114 irreducible k-points) on 4 vCPUs (AMD EPYC).", "Together these used 3.1 vCPU-minutes."]}}